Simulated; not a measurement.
{"formula": "Rh2IrPt", "space_group": "R-3m", "property": "Mössbauer parameters", "of": {"nucleus": "193Ir"}, "method": {"name": "r²SCAN", "program": "dft", "known_error": "These runs use's own PAW data, which differ from the ground state's."}, "notes": ["Spin–orbit coupling is left out, which can move the gradients at and beside Ir and Pt. In our tests it moved some heavy elements' by next to nothing, and Bi's in Bi₂Se₃ by over half."], "structure": {"cell": {"a": 2.719, "c": 26.698}, "sites": [["Rh", "6c", 0, 0, 0.2524], ["Ir", "3a", 0, 0, 0], ["Pt", "3b", 0, 0, 0.5]], "relaxed_in": "r²SCAN", "starting_structure": "a calculated one from the Alexandria database"}, "values": {"sites": {"Ir": {"isomer_shift_mm_per_s": 0.48, "quadrupole_splitting_mm_per_s": 0.62, "Vzz_1e21_V_per_m2": 4.03, "asymmetry": 0, "Vzz_axis": "along c"}}}, "ground_state": {"method": "r²SCAN", "program": "dft", "energy_above_hull_meV_per_atom": 21, "magnetic_order": "none"}, "notes_on_the_results": {"notes": ["The parameters are for atoms at rest. Velocities are for the γ ray of 73 keV. The splitting has the sign of eQVzz, for the ground level's tabulated quadrupole moment Q of +751 mb (Stone, IAEA, INDC(NDS)-0833, 2021).", "By Löwdin's projections in the DFT code, Ir's d orbitals hold 7.80 electrons, and dxy + dx²−y² − (dxz + dyz)/2 − dz² is +0.03, with z along the axis of Vzz. These counts move charge from anions to cations, so they compare only between sites with like neighbours, and to about 0.03 electron. A positive imbalance makes Vzz more positive, but uneven p orbitals, which aren't counted, often outweigh it.", "The isomer shift is against Ir metal, from the density at the nucleus by a straight line that is fitted to the measured shifts of 7 sites. So few sites make the known error itself unsure, and five of them are complex ions, which we calculated in salts of our own choice.", "The remaining notes are on the crystal's structure and ground state.", "The crystal lies 21 meV per atom above another structure of this formula, one from our own calculations in space group P4/mmm."]}, "run_times": {"this_property": ["r²SCAN single point with electric field gradients (4 atoms, 21,296 k-points): 2.5 min on 4 vCPUs (Intel Xeon).", "r²SCAN single point with electric field gradients on a coarser k-mesh as a check (4 atoms, 8,192 k-points): 61 s on 4 vCPUs (Intel Xeon).", "r²SCAN single point (4 atoms, 3,456 k-points): 30 s on 4 vCPUs (Intel Xeon).", "Together these used 16 vCPU-minutes."]}}